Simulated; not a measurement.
{"formula": "NiNb3Se6", "space_group": "P6_322", "property": "orbital make-up of the electronic states", "method": {"name": "r²SCAN, with Löwdin's projections of the states", "program": "our DFT code", "known_error": "In our tests on 61 crystals, our DFT code and VASP agreed within 0.05 eV on a centre and 1 point on a share nine times in ten, but another choice of orbitals often changes a share by 10 to 60% of itself, and typically moves a centre by 0.1 eV, or by 0.3 for an early metal's d and 0.7 for a metal's p."}, "notes": ["Our DFT code projects the states on free atoms' orbitals, made orthogonal by Löwdin's method, and our own script averages over energy, so counts and shares are approximate.", "A shell's centre is the mean energy of the middle 80% of its filled states, over all its element's atoms, and its marks are the means around their 10% and 90% points. Its count includes its share of the bonds, so a formally empty shell has one too.", "Energies are from the Fermi level, and states are counted down to −12 eV, or −17 for Nb 4d and Se 4p. A shell may have gaps between its marks, so its centre is a mean and needn't be a level. Weight in a distant band can pull a mark far out, and the centre too.", "Densities of states are of both spins, and are converged to about 5%, except beside narrow peaks and in dips. Those at the Fermi level are averaged over about 0.1 eV, so beside a steep edge they take in its tail.", "The rest of the states lies in shells that aren't named, such as most elements' outer s, or in no orbital, as between the atoms. Most metals' empty p shells aren't projected on, so their neighbours' counts and shares take in part of that weight.", "These states are calculated without spin–orbit coupling, which would split Se 4p.", "The remaining notes are on the crystal's structure and ground state.", "Without a U, r²SCAN can turn an insulating sulfide or selenide with moments into a metal, as r²SCAN did GaV₄S₈ in our tests, though most such metals had no gap in HSE06 either.", "r²SCAN can give a metal moments that are too large, or that the real one lacks, and can choose the wrong order."], "structure": {"cell": {"a": 6.048, "c": 12.575}, "sites": [["Ni", "2c", "1/3", "2/3", 0.25], ["Nb", "2a", 0, 0, 0], ["Nb", "4f", "1/3", "2/3", 0.5007], ["Se", "12i", 0.0023, 0.3332, 0.8682]], "relaxed_in": "r²SCAN", "starting_structure": "a calculated one from the Materials Project"}, "values": {"filled_shells": {"Ni 3d": {"electrons_per_atom": 8.6, "centre_eV": -2.61, "lower_mark_eV": -4.6, "upper_mark_eV": -1.2}, "Nb 4d": {"electrons_per_atom": 4.2, "centre_eV": -2.71, "lower_mark_eV": null, "upper_mark_eV": -0.3}, "Se 4p": {"electrons_per_atom": 4.4, "centre_eV": -3.58, "lower_mark_eV": -5.7, "upper_mark_eV": -1.4}}, "states_at_the_fermi_level_per_eV_per_atom": 0.34, "mean_states_per_eV_per_atom_in_ranges_from_the_fermi_level": {"−1.5 to 0 eV": 0.52, "−0.3 to 0 eV": 0.63, "0 to 0.3 eV": 0.25, "0 to 1.5 eV": 0.2}, "shares_at_the_fermi_level_percent": {"Nb 4d": 68, "Se 4p": 19, "Ni 3d": 8, "the rest": 4}, "states_at_the_fermi_level_per_eV_per_atom_of_its_element": {"Ni 3d": 0.27, "Nb 4d": 0.76, "Se 4p": 0.11}}, "ground_state": {"method": "r²SCAN", "program": "our DFT code", "energy_above_hull_meV_per_atom": 6, "magnetic_order": "antiferromagnetic"}, "notes_on_the_results": {"notes": ["Part of Nb 4d lies far down, among the s bands, which pull its lower mark down to −8.1 eV, so that isn't given as a value.", "Within 1.5 eV of the Fermi level the density of states, per eV and atom and averaged over about 0.1 eV, is highest (0.92) at the lower end of that range. Unaveraged, it is under 0.002, as in a gap or a very light band, from about +0.93 to +1.58 eV."]}, "run_times": {"this_property": ["Our DFT code, r²SCAN single point with density of states (20 atoms, 147 k-points, 1,014-point k-mesh for the density of states, spin-polarised): 3.2 min on 16 vCPUs (AMD EPYC)."]}}